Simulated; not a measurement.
{"formula": "C12H12CdCl2N2O2", "space_group": "P-1", "property": "point defect", "of": {"defect": "N vacancy"}, "method": {"name": "HSE06 supercell at one k-point, with the atoms held where r²SCAN+rVV10 left them after a search in PBEsol, and corrected for its size", "program": "VASP 6.6.1, with our DFT code for the band gap and the permittivities, and pydefect 0.10.1 for the correction", "known_error": "Seven anion vacancies' levels were 0.5 eV from measured ones on average."}, "notes": ["Charges from +3 to −1 were calculated, in a supercell of 124 atoms whose images lie 10.4 Å apart. There, at one mean-value k-point, away from Γ, VASP relaxed 14 defect structures with PBEsol, and then, with r²SCAN+rVV10, the best at each charge that the defect held. A relaxation stops, often at its first step in the second functional, once it is predicted to gain under 4 meV more in the first or 8 meV in the second, and that gain is counted. One that runs out of steps may have up to 50 meV left. The size correction (after Kumagai and Oba) uses a static permittivity of 3.9 to 5.6 by axis.", "Only the nearest neighbours are listed, so longer bonds may be left out.", "The remaining notes are on the crystal's structure and ground state.", "The gap in r²SCAN+rVV10 is typically 20 to 30% too narrow, by our tests."], "caution": "Some of these results are doubtful; see the notes after them.", "structure": {"cell": {"a": 3.853, "b": 7.893, "c": 9.94, "alpha": 84.09, "beta": 82.65, "gamma": 83.68}, "sites": [["N", "2i", 0.0152, 0.2154, 0.8044], ["H", "2i", 0.0288, 0.6018, 0.0533], ["H", "2i", 0.0793, 0.9075, 0.6972], ["H", "2i", 0.1955, 0.5969, 0.766], ["H", "2i", 0.184, 0.41, 0.3173], ["H", "2i", 0.4068, 0.6062, 0.1332], ["H", "2i", 0.3437, 0.7023, 0.5309], ["Cd", "1a", 0, 0, 0], ["C", "2i", 0.0201, 0.5129, 0.7345], ["C", "2i", 0.1206, 0.6152, 0.1507], ["C", "2i", 0.1922, 0.2409, 0.6866], ["C", "2i", 0.2687, 0.9464, 0.6127], ["C", "2i", 0.3564, 0.1147, 0.5943], ["C", "2i", 0.4128, 0.8327, 0.519], ["O", "2i", 0.2223, 0.4048, 0.6365], ["Cl", "2i", 0.4186, 0.178, 0.1001]], "relaxed_in": "r²SCAN+rVV10", "starting_structure": "a measured one from the Crystallography Open Database"}, "values": {"host_band_gap_eV": 3.65, "stable_charges": [1, 0], "transition_levels": [{"charges": "+1/0", "above_valence_band_eV": 1.91, "below_conduction_band_eV": 1.73}]}, "ground_state": {"method": "r²SCAN+rVV10", "program": "our DFT code", "energy_above_hull_meV_per_atom": 215, "magnetic_order": "none"}, "notes_on_the_results": {"notes": ["VASP then ran HSE06 on two of the defect's structures and on the perfect cell, with the atoms held. Those are the states that were stable in r²SCAN or might become so, and the hybrid hasn't tested any other charge. The valence-band top is the perfect cell's highest level, moved by r²SCAN's step from its k-point to the true top, and the gap of 3.6 eV is HSE06's by our DFT code.", "As the Fermi level rises through the gap, the defect's charge goes from +1 to 0. (+1/0) lies 1.91 eV above the valence-band top and 1.73 eV below the conduction-band bottom. No negative state was found to be stable in the gap.", "Counting from the valence-band top, the study from r²SCAN+rVV10's energies, in the same gap, has (+1/0) at 1.81 eV.", "At a charge of +1, one H atom nearby moves 1.5 Å towards the site, and then has 1 C at 1.10 Å, while one other H atom moves 1.5 Å towards the site. At a charge of 0, with one unpaired electron and 39% of the atoms' spin on two C, one H atom nearby moves 1.5 Å, and then has 1 C at 1.10 Å, while one other H atom moves 1.4 Å towards the site.", "HSE06 often makes so wide a gap too narrow, by a few tenths of an eV or, in the widest, by over 2 eV, so levels may lie further from one edge or both than is given, and one just inside the true gap may be missed."]}, "run_times": {"this_property": ["Our DFT code, r²SCAN single point, 2 runs (31 atoms): 6 s (36 k-points) and 13 s (144 k-points) on 16 vCPUs (AMD EPYC).", "Our DFT code, r²SCAN single point with band energies, 3 runs (31 atoms, 36 k-points): from 7 s (bands at 15 k-points) to 15 s (bands at 129 k-points) on 16 vCPUs (AMD EPYC), summing to 31 s.", "Our DFT code, HSE06 single point with band energies (31 atoms, 36 k-points, bands at 2 k-points): 2.0 min on 16 vCPUs (AMD EPYC).", "Our DFT code, r²SCAN single point with band energies (31 atoms, 64 k-points, bands at 4 k-points): 9 s on 16 vCPUs (AMD EPYC).", "Our DFT code, r²SCAN DFPT Γ-point phonons, permittivity and Born charges with their ground state (31 atoms, 36 k-points, further k-points of its own for the field's response): 54 s on 16 vCPUs (AMD EPYC).", "pydefect, finite-size charge corrections, 14 runs: 2 to 4 s each on 4 vCPUs (AMD EPYC), summing to 36 s.", "Its runs, timed or not, include those on the perfect crystal, and the semilocal search for the defect's structures."]}}